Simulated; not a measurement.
{"formula": "CaZnMn(AsO4)2(OH)·H2O", "space_group": "P1", "property": "altermagnetism and spin splitting", "method": {"name": "r²SCAN+U (U = 1.7 eV on Mn)", "program": "dft", "known_error": "Its classing of a given order agreed with a second analysis for all 137 antiferromagnets in our tests, so it is as sure as the calculated order and structure."}, "notes": ["The remaining notes are on the crystal's structure and ground state.", "In our tests on oxides, the gap in r²SCAN with a U missed measured ones by 0.5 eV on average, and was about as often too wide as too narrow.", "r²SCAN+U can choose the wrong magnetic order, or give one to a crystal that really has none."], "structure": {"cell": {"a": 5.473, "b": 5.531, "c": 7.312, "alpha": 111.13, "beta": 96.38, "gamma": 109.9}, "sites": [["Ca", "1a", -0.0009, 0.0002, 0.0003], ["Zn", "1a", 0.9977, 0.9851, 0.496], ["Mn", "1a", 0.5043, 0.4986, 0.4979], ["H", "1a", 0.0303, 0.4926, 0.5209], ["H", "1a", 0.2088, 0.544, 0.7463], ["H", "1a", 0.79, 0.4553, 0.2649], ["As", "1a", 0.4136, 0.7882, 0.2006], ["As", "1a", 0.5855, 0.2093, 0.798], ["O", "1a", 0.1698, 0.4427, 0.5906], ["O", "1a", 0.2458, 0.7051, 0.967], ["O", "1a", 0.2481, 0.0768, 0.762], ["O", "1a", 0.3096, 0.032, 0.3489], ["O", "1a", 0.3202, 0.4947, 0.2532], ["O", "1a", 0.6779, 0.5044, 0.747], ["O", "1a", 0.6841, 0.9643, 0.6454], ["O", "1a", 0.7504, 0.923, 0.2373], ["O", "1a", 0.7532, 0.2909, 0.0303], ["O", "1a", 0.8296, 0.5547, 0.4167]], "relaxed_in": "r²SCAN+U (U = 1.7 eV on Mn)", "starting_structure": "a calculated one from the Materials Project"}, "values": {"is_altermagnet": false, "largest_spin_moment_within_a_sphere_μB": 3.34}, "ground_state": {"method": "r²SCAN+U", "program": "dft", "energy_above_hull_meV_per_atom": 0, "magnetic_order": "antiferromagnetic"}, "notes_on_the_results": {"notes": ["In the calculated order, spins are parallel out to 5.47 Å, and opposed in all of the Mn–Mn pairs at 5.53 Å and in all at 6.32 Å. The real crystal's pattern can be another.", "It isn't an altermagnet, since a translation takes one spin's atoms to the other's, which makes the two spins' bands the same at every k-point. None of the orders that were searched is one."]}}